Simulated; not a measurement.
{"formula": "CaCuZnGa2", "space_group": "I-4m2", "property": "relaxed structure and formation energy", "method": {"name": "r²SCAN", "program": "dft", "known_error": "On alloys and other crystals with few anions or none in our tests, it missed measured formation enthalpies by 0.05 eV per atom and volumes by 1.5% on average. Its competing phases and elements may have used any of our builds. Put on one zero, their energies agreed within 0.13 meV per atom in nine of ten, but about one magnetic run in fifty ended in another state."}, "notes": ["A learned potential took the relaxation's first steps, and DFT finished it. No distortion of lower symmetry was looked for, except any that an order of spins or orbitals brings, so the crystal may be unstable against one.", "The hull is built from a list of measured and predicted phases of these elements, in the same method. Most of those were relaxed by a learned potential and then loosely by DFT, which in a few left the potential's cell as it was.", "In our tests the cohesive energies of 22 transition metals missed by 0.4 eV per atom on average, and a compound carries its elements' errors in proportion.", "The states at the Fermi level are averaged over about 0.1 eV.", "The formation energy is relative to fcc Ca, fcc Cu, hcp Zn and α-Ga.", "Our list of phases has no other structure of this formula, so none was compared."], "structure": {"cell": {"a": 4.2, "c": 10.3}, "sites": [["Ca", "2a", 0, 0, 0], ["Cu", "2c", 0, 0.5, 0.25], ["Zn", "2d", 0, 0.5, 0.75], ["Ga", "4e", 0, 0, 0.3782]], "relaxed_in": "r²SCAN", "before_relaxation": {"source": "a calculated one from the Alexandria database", "space_group": "I-4m2", "cell": {"a": 4.202, "c": 10.641}, "sites": [["Ca", "2a", 0, 0, 0], ["Cu", "2c", 0, 0.5, 0.25], ["Zn", "2d", 0, 0.5, 0.75], ["Ga", "4e", 0, 0, 0.3802]]}}, "values": {"formation_energy_eV_per_atom": -0.364, "energy_above_hull_meV_per_atom": 41, "cohesive_energy_eV_per_atom": 2.99, "band_gap_eV": 0.0, "states_at_fermi_level_per_eV_per_atom": 0.39, "unenhanced_sommerfeld_coefficient_mJ_per_K2_per_mol_of_atoms": 0.93, "density_g_per_cm3": 5.64, "volume_Å3_per_atom": 18.17, "magnetic_order": "none", "dimensions_of_bonding": 3, "is_polar": false, "nearest_neighbours_Å": {"Cu–Ga": 2.48, "Zn–Ga": 2.48, "Ca–Ga": 3.22}, "neighbours": {"Ca": "8 Ga at 3.22 Å, 4 Cu at 3.32 Å and 4 Zn at 3.32 Å", "Cu": "4 Ga at 2.48 Å, 4 Zn at 2.97 Å and 4 Ca at 3.32 Å [distorted cuboctahedron]", "Zn": "4 Ga at 2.48 Å, 4 Cu at 2.97 Å and 4 Ca at 3.32 Å [distorted cuboctahedron]", "Ga": "2 Cu at 2.48 Å, 2 Zn at 2.48 Å, 1 Ga at 2.51 Å and 4 Ca at 3.22 Å"}, "lowest_mixture_of_other_formulas": [{"formula": "CaGa2", "space_group": "P6_3/mmc", "share_of_atoms": 0.6, "formation_energy_eV_per_atom": -0.601, "structure_is_from": "the Materials Project"}, {"formula": "Cu5Zn8", "space_group": "I-43m", "share_of_atoms": 0.274, "formation_energy_eV_per_atom": -0.126, "structure_is_from": "the Materials Project"}, {"formula": "Cu3Zn", "space_group": "Pm-3m", "share_of_atoms": 0.126, "formation_energy_eV_per_atom": -0.076, "structure_is_by_analogy": true}], "energy_above_that_mixture_meV_per_atom": 41}, "notes_on_the_results": {"notes": ["No lower state came from starting with parallel spins."]}, "run_times": {"relaxation_and_ground_state": ["The learned potential PET-MAD, first guess at the structure, which DFT may not use (5 atoms): 11 s on 4 vCPUs (AMD EPYC).", "r²SCAN single point, 5 runs (5 atoms): from 6 s (400 k-points, spin-polarised, light settings) to 10 s (128 k-points, spin-polarised) on 4 vCPUs (AMD EPYC), summing to 36 s.", "r²SCAN relaxation, 2 runs (5 atoms): 16 s (400 k-points, 4 steps) and 17 s (972 k-points, 6 steps) on 4 vCPUs (AMD EPYC).", "r²SCAN single point with band energies (5 atoms, 512 k-points, bands at 210 k-points): 12 s on 4 vCPUs (AMD EPYC).", "Together these used 6.1 vCPU-minutes."]}}